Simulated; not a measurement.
{"formula": "Bi6Cr5Se16", "space_group": "P-1", "property": "relaxed structure and formation energy", "method": {"name": "r²SCAN", "program": "dft", "known_error": "On magnetic metals in our tests, it missed measured formation enthalpies by 0.08 eV per atom and volumes by 2% on average. Its competing phases and elements may have used any of our builds. Put on one zero, their energies agreed within 0.13 meV per atom in nine of ten, but about one magnetic run in fifty ended in another state."}, "notes": ["The values with spin–orbit coupling rest on a further run, with no atom moved and the spins started along c. All the others leave it out. In our tests on four compounds of Pb, formation energies lay 0.12 eV per atom below measured enthalpies on average without the coupling, and 0.03 below with it.", "The hull is built from a list of measured and predicted phases of these elements, in the same method. Most of those were relaxed by a learned potential and then loosely by DFT, which in a few left the potential's cell as it was.", "In our tests the cohesive energies of 22 transition metals missed by 0.4 eV per atom on average, and a compound carries its elements' errors in proportion.", "Without spin–orbit coupling, which lowers free atoms of Tl, Pb, Bi and Po, the cohesive energy is too high.", "The states at the Fermi level are averaged over about 0.1 eV.", "A label such as Bi1 counts that element's sites, in the structure's order.", "Without a U, r²SCAN can turn an insulating sulfide or selenide with moments into a metal, as r²SCAN did GaV₄S₈ in our tests, though most such metals had no gap in HSE06 either.", "r²SCAN can give a metal moments that are too large, or that the real one lacks, and can choose the wrong order."], "caution": "Some of these results are doubtful; see the notes after them.", "structure": {"cell": {"a": 6.34, "b": 9.642, "c": 11.638, "alpha": 83.02, "beta": 84.43, "gamma": 71.78}, "sites": [["Bi", "2i", 0.0639, 0.1367, 0.3172], ["Bi", "2i", 0.3027, 0.1759, 0.6435], ["Bi", "2i", 0.3436, 0.498, 0.3486], ["Cr", "1a", 0, 0, 0], ["Cr", "2i", 0.1986, 0.6011, 0.999], ["Cr", "2i", 0.3964, 0.2027, 0.0001], ["Se", "2i", 0.0829, 0.2161, 0.8795], ["Se", "2i", 0.1037, 0.8332, 0.4143], ["Se", "2i", 0.1227, 0.38, 0.1236], ["Se", "2i", 0.2437, 0.4831, 0.6009], ["Se", "2i", 0.2771, 0.8158, 0.8818], ["Se", "2i", 0.3144, 0.9914, 0.1237], ["Se", "2i", 0.4441, 0.1743, 0.3969], ["Se", "2i", 0.483, 0.4168, 0.8823]], "relaxed_in": "r²SCAN", "before_relaxation": {"source": "a calculated one from the Materials Project", "space_group": "Cm", "cell": {"a": 6.231, "b": 18.206, "c": 11.569, "beta": 94.98}, "sites": [["Bi", "2a", 0, 0, 0], ["Bi", "2a", 0.3934, 0, 0.6921], ["Bi", "4b", 0.042, 0.3345, 0.9942], ["Bi", "4b", 0.4161, 0.3332, 0.6957], ["Cr", "2a", 0.9764, 0, 0.3499], ["Cr", "4b", 0.4795, 0.1003, 0.3453], ["Cr", "4b", 0.488, 0.3016, 0.3424], ["Se", "2a", 0.2876, 0, 0.2269], ["Se", "2a", 0.4892, 0, 0.9458], ["Se", "2a", 0.6566, 0, 0.4679], ["Se", "2a", 0.958, 0, 0.7477], ["Se", "4b", 0.1652, 0.0978, 0.4714], ["Se", "4b", 0.1739, 0.3001, 0.4629], ["Se", "4b", 0.2942, 0.3997, 0.2215], ["Se", "4b", 0.306, 0.2018, 0.2216], ["Se", "4b", 0.4647, 0.1675, 0.742], ["Se", "4b", 0.4888, 0.3336, 0.9475]]}}, "values": {"formation_energy_eV_per_atom": -0.569, "energy_above_hull_meV_per_atom": 43, "cohesive_energy_eV_per_atom": 3.22, "band_gap_eV": 0.0, "states_at_fermi_level_per_eV_per_atom": 0.16, "unenhanced_sommerfeld_coefficient_mJ_per_K2_per_mol_of_atoms": 0.38, "density_g_per_cm3": 6.89, "volume_Å3_per_atom": 24.79, "magnetic_order": "ferromagnetic", "kind_of_order_is_decided_in_this_method": false, "net_moment_μB_per_formula_unit": 15.2, "formation_energy_with_spin_orbit_eV_per_atom": -0.53, "band_gap_with_spin_orbit_eV": 0.0, "states_at_fermi_level_with_spin_orbit_per_eV_per_atom": 0.17, "dimensions_of_bonding": 3, "is_polar": false, "nearest_neighbours_Å": {"Cr–Se": 2.49, "Bi–Se": 2.76}, "neighbours": {"Bi1": "6 Se at 2.80 to 3.22 Å [2 more Se at 3.76 to 3.86 Å]", "Bi2": "5 Se at 2.76 to 3.32 Å [2 more Se at 3.69 to 3.73 Å]", "Bi3": "6 Se at 2.80 to 3.54 Å [1 more Se at 3.66 Å]", "Cr1, Cr2 and Cr3": "6 Se at 2.49 to 2.63 Å [CrSe₆ octahedron, angles 85 to 95°]", "Se1, Se5 and Se8": "3 Cr at 2.49 to 2.54 Å and 1 Bi at 2.93 to 3.22 Å", "Se2": "4 Bi at 2.76 to 3.26 Å", "Se3": "3 Cr (1 at 2.50, 1 at 2.55 and 1 at 2.58 Å) and 2 Bi at 3.13 and 3.54 Å", "Se4": "3 Bi (1 at 2.80, 1 at 2.85 and 1 at 2.94 Å)", "Se6": "3 Cr (1 at 2.51, 1 at 2.55 and 1 at 2.63 Å) and 1 Bi at 2.87 Å", "Se7": "4 Bi at 2.80 to 3.32 Å"}, "shortest_distances_of_other_pairs_Å": {"Cr–Cr": 3.63}, "lowest_mixture_of_other_formulas": [{"formula": "Bi2Se3", "space_group": "R-3m", "share_of_atoms": 0.525, "formation_energy_eV_per_atom": -0.431, "structure_is_from": "the Materials Project"}, {"formula": "Cr2Se3", "space_group": "R-3", "share_of_atoms": 0.463, "formation_energy_eV_per_atom": -0.834, "structure_is_from": "the Materials Project"}, {"formula": "Bi", "share_of_atoms": 0.012}], "energy_above_that_mixture_meV_per_atom": 43}, "notes_on_the_results": {"notes": ["DFT reaches this structure both by itself and after a learned potential has taken the relaxation's first steps. No distortion of lower symmetry was looked for, except any that an order of spins or orbitals brings, so the crystal may be unstable against one.", "The crystal's relaxation began in space group Cm with 27 atoms in the primitive cell, and didn't keep that symmetry.", "Through its 6 Se, Bi1 shares edges with 3 Bi and 3 Cr, and corners with 4 Bi (Bi–Se–Bi 87 to 139°) and 3 Cr. Through its 5 Se, Bi2 shares edges with 3 Bi, and corners with 5 Bi (Bi–Se–Bi 87 to 156°) and 3 Cr. Through its 6 Se, Bi3 shares edges with 3 Bi and 1 Cr, and corners with 5 Bi (Bi–Se–Bi 91 to 156°) and 4 Cr. Through its 6 Se, Cr1 shares edges with 2 Bi and 6 Cr, and corners with 2 Bi. Through its 6 Se, Cr2 shares edges with 2 Bi and 6 Cr, and corners with 4 Bi. Through its 6 Se, Cr3 shares edges with 1 Bi and 6 Cr, and corners with 5 Bi.", "The formation energy is relative to rhombohedral Bi, antiferromagnetic bcc Cr and trigonal Se.", "Another structure of this formula, one from the Materials Project in space group Cm, lies 2 meV per atom above the crystal, which counts as a tie, and has nearly the same volume.", "The magnetic order is undecided, since an order that lay near or below parallel spins in rougher runs has no final run on this structure."]}, "run_times": {"relaxation_and_ground_state": ["The learned potential PET-OMat, first guess at the structure, which DFT may not use (27 atoms): 11 s on 4 vCPUs (AMD EPYC).", "r²SCAN single point, 50 runs: from 22 s (27 atoms, 16 k-points, spin-polarised) to 9.3 min (108 atoms, 24 k-points, spin-polarised, light settings) on 16 vCPUs, summing to 1.9 h.", "r²SCAN relaxation, 10 runs (spin-polarised): from 2.4 min (27 atoms, 24 k-points, 9 steps) to 50 min (108 atoms, 18 k-points, 11 steps) on 16 vCPUs (Intel Xeon), summing to 3.2 h.", "r²SCAN relaxation, 3 runs (108 atoms, 48 k-points, spin-polarised): from 24 min (5 steps) to 34 min (6 steps) on 32 vCPUs (Intel Xeon), summing to 88 min.", "r²SCAN single point with band energies (27 atoms, 140 k-points, bands at 238 k-points, spin-polarised): 10 min on 16 vCPUs (Intel Xeon).", "r²SCAN single point with density of states (27 atoms, 30 k-points, 240-point k-mesh for the density of states, spin-polarised): 79 s on 16 vCPUs (AMD EPYC).", "r²SCAN+SOC single point with density of states (27 atoms, 30 k-points, 240-point k-mesh for the density of states): 12 min on 16 vCPUs (Intel Xeon).", "Together these used 133 vCPU-hours."]}}